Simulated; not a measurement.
{"formula": "CaPtGe3", "space_group": "I4mm", "property": "optical response and colour of a metal", "method": {"name": "r²SCAN", "program": "dft", "known_error": "In our tests on 21 metals, its reflectance near 633 nm missed the measured one by 4 percentage points in the median, but by 19 to 28 in copper, TiN and AuAl₂, and in an earlier test by 38 in VN."}, "notes": ["The spectrum is that of independent particles, without local fields or spin–orbit coupling. The free electrons' damping isn't calculated, but taken as 0.1 eV. The transitions between bands are smeared by 0.1 eV, and their lifetimes, which would smooth peaks and dips, are left out.", "A reflectance is a flat surface's at normal incidence, and the colour is that of its mirror reflection in daylight. They and ε are means over polarisations. The film is free-standing and has that mean ε, and the sunlight is AM1.5G. The sphere is far smaller than the wavelength, and a value for a range is a mean over photon energy. The dip is the lowest clear local minimum from 390 to 750 nm, and its place is only rough.", "The lowest plasmon is taken as the first energy at which ε₁ rises through zero with an ε₂ under 2, or under 5 if that zero is sharp. The strongest peak of energy loss can lie far higher. Over 8 eV ε₁ often grazes zero, so the plasmon can be many eV wide, and another zero could have counted. Its energy hasn't been tested against measurement."], "values": {"unscreened_plasma_energy_of_free_electrons_eV": 4.76, "least_unscreened_plasma_energy_over_polarisations_eV": 4.31, "polarisation_of_plasmon_and_onset": "across c", "lowest_plasmon_eV": 15.87, "interband_onset_eV": null, "reflectance_percent": {"450 nm": 52, "550 nm": 47, "633 nm": 53, "650 nm": 55}, "permittivity_at_633_nm": {"ε1": -0.11, "ε2": 15}, "dip_in_reflectance": {"wavelength_nm": 550, "reflectance_percent": 47}, "interband_ε2": {"0.5 eV": 50, "0.75 eV": 41, "1 eV": 36, "1.25 eV": 31, "1.5 eV": 20, "2 eV": 15, "3 eV": 19, "5 eV": 7.2}, "plasmonic_quality_−ε1/ε2_at_633_nm": 0.01, "colour_CIELAB": {"L*": 75, "a*": 5, "b*": -4, "C*": 6}, "sunlight_absorbed_by_an_opaque_piece_percent": 42, "daylight_through_a_10_nm_film_percent": 28, "width_of_hyperbolic_range_eV": 0.0, "absorption_of_a_small_sphere_in_water_um2_per_um3": {"400 to 700 nm": 13, "700 to 1350 nm": 5.1}, "mean_interband_ε2_from_800_to_2500_nm": 35}, "structure": {"cell": {"a": 4.43, "c": 10.09}, "sites": [["Ca", "2a", 0, 0, 0], ["Pt", "2a", 0, 0, 0.3549], ["Ge", "2a", 0, 0, 0.5952], ["Ge", "4b", 0, 0.5, 0.2419]], "relaxed_in": "r²SCAN", "starting_structure": "a calculated one from the Alexandria database"}, "ground_state": {"method": "r²SCAN", "program": "dft", "energy_above_hull_meV_per_atom": 38, "magnetic_order": "none"}, "notes_on_the_results": {"notes": ["The free electrons' plasma energy is 4.76 eV (5.0 across c and 4.3 along c). The plasmon is given for light polarised across c, where the crystal conducts best. That polarisation's ε₁ first rises through zero at 2.21 eV, but with an ε₂ of 14 that is too damped to count as a plasmon. The lowest zero that is sharp, or has little loss, is the plasmon at 15.87 eV.", "Up to 8 eV, the mean ε₂ of the transitions between bands has local peaks of 51 at 0.5 eV and 22 at 2.8 eV. For light polarised across c, the ε₂ of the transitions between bands is already over 1 at 0.3 eV, the lowest energy that is looked at, so no onset is given. A clear window, in which it stays under 1 just above the plasmon, is looked for only where the plasmon lies under 5 eV.", "At 633 nm, by axis, ε is −5.5 + 15i across c and 11 + 17i along c. Depending on the polarisation, it reflects 57% across c and 45% along c, a contrast of 12 points.", "The absorption of a small sphere of it in water has no strong, clear peak between 0.5 and 5 eV, but rises to 77 μm² per μm³ by 5 eV. The sphere's plasmon needs ε₁ near −3.5 and a small ε₂.", "From 1.03 eV to 2.21 eV, ε₁ is negative for one polarisation and positive for another, and that is the widest of several such stretches. But to count as hyperbolic it has to be larger in size than ε₂ in both, and no such range is 0.05 eV wide. Within that stretch it comes nearest at 1.44 eV, where ε is −18 + 27i across c and 8.2 + 13i along c."]}, "run_times": {"this_property": ["r²SCAN single point with independent-particle optics (5 atoms, 600 k-points, 76 bands, k·p interpolation between the k-points): 51 s on 4 vCPUs (AMD EPYC)."]}}